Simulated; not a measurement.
{"property": "adsorption energy", "adsorbate": "W(NtBu)2(NMe2)2", "adsorbate_name": "bis(tert-butylimido)bis(dimethylamido)tungsten", "adsorbate_formula": "C12H30N4W", "surface": "amorphous SiO₂ with 4.1 OH per nm²", "series": ["Adsorption of compounds of W on amorphous SiO₂ with 4.1 OH per nm², changing the ligands", "Adsorption of W(NtBu)2(NMe2)2 on hydroxylated amorphous oxides, changing the oxide", "Adsorption of W(NtBu)2(NMe2)2 on hydroxylated SiO₂, changing its form and face", "Adsorption of W(NtBu)2(NMe2)2 on the metals, nitrides and oxides that meet in selective deposition, changing the surface", "Adsorption of W(NtBu)2(NMe2)2 on amorphous SiO₂, changing how the surface is ended"], "definition": "The energy of the slab with one adsorbate, less those of the relaxed clean slab and the free adsorbate, so that a negative one means binding. It has no zero-point, thermal or spin–orbit term.", "method": "Plane-wave PAW DFT, with a dipole correction and Gaussian smearing of 0.01 eV, extrapolated to none. r²SCAN+rVV10 relaxed the slabs at a cutoff of 570 eV with the Γ point. rev-vdW-DF2, RPBE-D3, HSE06-D3 and ωB97M-V are self-consistent single points on those structures, at 510 eV (570 for ωB97M-V). D3 is the dftd3 library's, with zero damping for RPBE and Becke–Johnson damping for HSE06. The free adsorbate is in a box, at Γ, relaxed from a conformer that the learned potential OrbMol chose. The DFT code's cutoffs are the middle of a smooth edge, and its single points have its search for lower electronic states. The slab's runs have no spin, and that with the adsorbate was tested for a magnetic state.", "slab": "The slab was cut from a glass that the learned potential PET-MAD-S 1.6 quenched from the melt, and that r²SCAN+rVV10 relaxed to zero stress. Its lower part is held, and the cut bonds there are capped with H or OH. That potential chose which silanols to condense, and annealed the top, and r²SCAN+rVV10 then chose among several forms. The cell holds 2 copies of that patch, and the counts and areas in its description are for one. Its cell has 120 O, 58 Si and 24 H, and one adsorbate on one side, which is 0.34 per nm².", "search": "The learned potential PET-MAD with D3 and another learned potential proposed poses from 240 starts and 48 further moves. DFT took a few steps in 10 trials, and went on to relax 4. The search was for the whole molecule, and didn't look for its reactions, whose products may lie much lower. Starts were put in contact, so a barrier may lie between the gas and a structure here.", "known_errors": "Against 14 measured energies of small molecules on hydroxylated silica, r²SCAN+rVV10 failed our check. It missed them by 0.51 eV on average (95% of their mean), mostly binding too strongly, and changes between like cases by 0.30 eV (326%). The other methods' errors in the energies were 83% in rev-vdW-DF2, 78% in RPBE-D3, 101% in HSE06-D3 and 93% in ωB97M-V. All but one of those cases set a powder against the best site of a small patch of glass, which has deep hollows and strained Si. They leave out additions across a Si–O bond, by a rule made after the first results. On quartz, the one crystal, r²SCAN+rVV10's error was 5%. None of those adsorbates had W. In 76 adsorptions of molecules on silicon and, less often, its oxide and nitride, mostly weak ones, the mean differences from our values corrected to CCSD(T) were 8% (0.05 eV) for r²SCAN+rVV10, 10% for rev-vdW-DF2, 12% for ωB97M-V, 15% for RPBE-D3 and 17% for HSE06-D3. In 70 random cases, two searches that were at least as thorough as this one differed by over 0.05 eV in five (by up to 1.2 eV, or about 50%), and in a sixth only one of them found a minimum with the molecule whole. So a lower structure is missed in a few per cent or more. In 25 cases, 1.3 to 2 times the area moved the energy by 0.02 eV on average (1%), and 0.19 at most. In 27 cases on nine crystalline faces, a slab half as thick again moved it by 0.01 eV on average (1%) and 0.08 at most, but on rutile TiO₂(110) the thickness moved it by up to 0.3 eV (12%). ", "notes": ["This is one patch of 1.5 nm² of one glass, whose sites differ from each other and from other patches'. It has strained small rings, and hollows about 5 Å deep.", "The energies here count from a higher, metastable form."], "adsorption_energy_eV": {"r²SCAN+rVV10": -1.3, "rev-vdW-DF2": -1.16, "RPBE-D3": -1.32, "HSE06-D3": -1.35, "ωB97M-V": -1.27}, "agreement": "The 5 functionals agree on the sign. They span 0.19 eV, or 15% of r²SCAN+rVV10's value.", "log10_of_the_desorption_rate_per_s": {"about": "Only an estimate, which takes the binding energy for the barrier. Its prefactor of 1e16 per second is assumed, and could be off by two or three powers of ten. Each 0.1 eV of error in the energy is about another, and r²SCAN+rVV10 mostly binds too strongly, so the true rate is probably higher, and may lie outside the range. A reaction may come first.", "150 °C": {"r²SCAN+rVV10": 1, "range_over_the_functionals": [0, 2]}, "300 °C": {"r²SCAN+rVV10": 5, "range_over_the_functionals": [4, 6]}}, "in_r²SCAN+rVV10": {"geometry": {"about": "A bond here is a distance within 0.4 Å of the sum of two covalent radii, or 0.3 Å with H.", "binding": "No atom of it is within bonding distance of the surface. It accepts 2 hydrogen bonds.", "hydrogen_bonds_ang": [{"surface O–H···N": 1.82}, {"surface O–H···N": 1.89}], "height_of_its_lowest_C_over_the_outermost_O_ang": -0.84, "its_most_changed_bonds_free_and_adsorbed_ang": {"W–N": [[1.766, 1.798], [1.965, 1.996], [1.965, 1.942], [1.766, 1.748]], "C–N": [[1.436, 1.459], [1.45, 1.465], [1.45, 1.462], [1.45, 1.455]]}, "largest_move_in_the_slab_but_for_H_ang": {"O": 0.19}, "shortest_distance_to_its_periodic_images_ang": 8.7}, "parts_of_the_energy_eV": {"straining_the_slab": 0.17, "straining_the_adsorbate": 0.19, "joining_the_two_in_those_shapes": -1.66}, "rVV10's_term_within_the_whole_eV": -0.59, "bader_charges_e": {"net_on_the_adsorbate's_atoms": 0.14, "at_its_closest_bonds_before_and_after": {"adsorbate N (which had bonds to 1 C and 1 W)": [-1.24, -1.24], "surface H (which had bonds to 1 O)": [0.62, 0.64], "adsorbate N (which had bonds to 2 C and 1 W)": [-1.22, -1.23]}}, "dipole_of_the_free_adsorbate_debye": 0.48, "shift_of_the_vacuum_level_on_adsorption_eV": -0.38, "other_relaxed_structures": [{"binding": "No atom of it is within bonding distance of the surface. It accepts 1 hydrogen bond.", "energy_from_the_same_zero_eV": -1.27}, {"binding": "No atom of it is within bonding distance of the surface, and it has no ordinary hydrogen bond.", "energy_from_the_same_zero_eV": -0.95}], "structure": {"about": "In Å, from the slab's nearest atom, with z along the outward normal.", "cell_ang": [[16.904, 0.0, 0.0], [-0.008, 17.164, 0.0], [0.0, 0.0, 35.0]], "adsorbate": ["W -0.77 -2.34 1.54", "C 2.83 -0.79 1.17", "C 1.63 -0.43 2.06", "C 1.46 1.09 2.15", "C 1.84 -0.99 3.46", "N 0.43 -1.00 1.45", "H 2.67 -0.45 0.15", "H 2.97 -1.87 1.16", "H 3.74 -0.32 1.55", "H 0.57 1.34 2.74", "H 2.33 1.54 2.64", "H 1.36 1.55 1.16", "H 1.95 -2.07 3.42", "H 0.99 -0.75 4.10", "H 2.74 -0.56 3.91", "C -0.25 -3.48 5.35", "C -0.44 -4.27 4.05", "C 0.79 -5.15 3.79", "C -1.69 -5.15 4.16", "N -0.60 -3.37 2.95", "H 0.65 -2.87 5.30", "H -1.11 -2.82 5.52", "H -0.17 -4.16 6.20", "H 0.67 -5.70 2.85", "H 1.69 -4.53 3.70", "H 0.93 -5.86 4.60", "H -2.57 -4.53 4.34", "H -1.59 -5.86 4.99", "H -1.84 -5.71 3.24", "C -3.68 -2.34 2.16", "N -2.60 -1.55 1.55", "C -2.87 -0.12 1.67", "H -4.64 -2.07 1.71", "H -3.52 -3.40 1.99", "H -3.74 -2.15 3.24", "H -3.80 0.14 1.15", "H -2.05 0.46 1.25", "H -2.99 0.17 2.72", "C -0.12 -2.99 -1.31", "N -0.59 -3.47 -0.03", "C -1.04 -4.85 -0.10", "H 0.35 -2.01 -1.21", "H -0.96 -2.90 -2.01", "H 0.61 -3.68 -1.74", "H -1.33 -5.21 0.89", "H -0.24 -5.49 -0.49", "H -1.91 -4.93 -0.76"], "nearest_atoms_of_the_slab": ["H 0.00 0.00 0.00", "H -3.12 -2.15 -0.16", "H -1.93 1.59 -0.75", "O -4.94 1.63 -0.48", "O 2.12 1.58 -1.23", "H -4.06 2.05 -0.59", "O -0.81 -3.83 -4.46", "O -0.34 0.58 -0.75", "O -3.55 -2.68 -0.87", "O -3.17 -1.54 -3.24", "O 0.91 -1.79 -4.03", "O -1.77 -6.17 -3.39", "O 1.34 -7.70 -1.69", "O -2.48 2.34 -1.07", "O -1.18 -8.11 -1.71", "Si 0.58 1.43 -1.77", "Si 3.31 1.32 -2.29", "O 2.95 -0.15 -2.92", "Si -0.28 -2.38 -5.00", "O -3.63 -7.31 -1.77", "Si -2.31 -7.54 -2.70", "O -5.13 -0.72 -1.80", "O 4.84 1.27 -1.77", "Si -1.93 -5.01 -4.51", "Si -4.26 -2.04 -2.15", "Si 1.64 -0.33 -3.89", "O 0.59 0.74 -3.27", "Si -5.49 0.88 -1.78"]}}, "orbital_levels_from_the_vacuum_eV": {"about": "A thin slab's edges differ from a thick crystal's, and may be those of either face. An empty level within 1.2 eV of the vacuum is left out.", "r²SCAN+rVV10": {"clean_slab_over_the_whole_zone": {"highest_filled": -8.15, "lowest_empty": -1.93}, "free_adsorbate": {"highest_filled": -4.67}, "with_the_adsorbate_on_the_mesh": {"highest_filled": -5.26, "lowest_empty": -1.56, "shares_of_those_on_the_adsorbate": [0.96, 0.06]}}, "HSE06": {"clean_slab_over_the_whole_zone": {"highest_filled": -9.09, "lowest_empty": -1.75}, "free_adsorbate": {"highest_filled": -5.24}, "with_the_adsorbate_on_the_mesh": {"highest_filled": -5.82, "lowest_empty": -1.36, "shares_of_those_on_the_adsorbate": [0.97, 0.04]}}}, "runs_below": "They are those on the slab with its adsorbate, and any that ran out of memory. The references' had like inputs, and are left out with their warnings. The first steps were stopped after six on purpose, which the DFT code can call a failure.", "run_times": ["relaxations with a learned potential, and not DFT (249 atoms): 69 s on one shared H100.", "search for poses with the learned potential PET-MAD-S 1.6.0 and D3 (249 atoms): 7,194 s on 16 vCPUs (AMD EPYC).", "run in the DFT code that needed more memory, 10 runs: 36 to 91 s each on 8 vCPUs (AMD EPYC, Intel Xeon).", "r²SCAN+rVV10 first steps from several poses in the DFT code, 3 runs (249 atoms): 601 to 919 s each on 16 vCPUs (AMD EPYC, Intel Xeon).", "r²SCAN+rVV10 relaxation, 4 runs (249 atoms): 431 to 894 s each on 16 vCPUs (AMD EPYC).", "run in the DFT code that needed more memory, 3 runs: 264 to 356 s each on 16 vCPUs (AMD EPYC).", "r²SCAN+rVV10 single point, 3 runs (249 atoms): 259 to 432 s each on 32 vCPUs (AMD EPYC).", "rev-vdW-DF2 and RPBE single points (249 atoms): 150 s on 16 vCPUs (AMD EPYC).", "HSE06 single point (249 atoms): 26 s on one H200.", "ωB97M-V single point (249 atoms): 59 s on one H200."]}